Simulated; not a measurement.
{"formula": "Ti2Fe2IrPtAl2", "space_group": "P-4m2", "property": "altermagnetism and spin splitting", "method": {"name": "r²SCAN", "program": "dft", "known_error": "Its classing of a given order agreed with a second analysis for all 137 antiferromagnets in our tests, so it is as sure as the calculated order and structure."}, "notes": ["The values leave out spin–orbit coupling.", "The remaining notes are on the crystal's structure and ground state.", "r²SCAN puts the magnetic metals Cr, Fe and Co too low in energy beside many of their compounds, so one that has been made can seem unstable, most of all where that element is among its competing phases.", "r²SCAN can give a metal moments that are too large, or that the real one lacks, and can choose the wrong order."], "caution": "The crystal's structure or ground state is in some doubt; see the notes after the results.", "structure": {"cell": {"a": 4.228, "c": 6.066}, "sites": [["Ti", "2g", 0, 0.5, 0.2462], ["Fe", "1a", 0, 0, 0], ["Fe", "1c", 0.5, 0.5, 0.5], ["Ir", "1b", 0.5, 0.5, 0], ["Pt", "1d", 0, 0, 0.5], ["Al", "2g", 0, 0.5, 0.7513]], "relaxed_in": "r²SCAN", "starting_structure": "a calculated one from the Open Quantum Materials Database"}, "values": {"is_altermagnet": false, "largest_spin_moment_within_a_sphere_μB": 1.69}, "ground_state": {"method": "r²SCAN", "program": "dft", "energy_above_hull_meV_per_atom": 1, "magnetic_order": "antiferromagnetic"}, "notes_on_the_results": {"notes": ["In the calculated order, spins are opposed in half of the Fe1–Fe1 pairs at 4.23 Å and in all of the Fe2–Fe2 pairs at 4.23 Å. An element's sites are numbered as they come in the structure. The real crystal's pattern can be another.", "It isn't an altermagnet, since a translation takes one spin's atoms to the other's, which makes the two spins' bands the same at every k-point. None of the orders that were searched is one.", "The remaining notes are on the crystal's structure and ground state.", "In its magnetic order, a distortion shifts atoms by up to 0.01 Å, which is averaged out in the structure that is given."]}}